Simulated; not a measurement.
{"formula": "BaZnGa3", "space_group": "I4mm", "property": "electric field gradients and quadrupole couplings", "method": {"name": "r²SCAN", "program": "dft", "known_error": "In our tests on 74 crystals, 83 quadrupole couplings of various elements lay typically 10% from the measured ones, and within 25% four times in five, though small ones can be far off."}, "notes": ["The gradients are for atoms at rest. Vzz is the tensor's principal value of largest size. A coupling is the size of eQVzz/h, for the isotope's tabulated quadrupole moment Q (Stone, IAEA, INDC(NDS)-0833, 2021). A site's number counts its element's sites in the structure's order."], "caution": "Some of these results are doubtful; see the notes after them.", "values": {"sites": {"Ba": {"Vzz_1e21_V_per_m2": 4.12, "asymmetry": 0.0, "isotope": "137Ba", "quadrupole_coupling_size_MHz": 23.5, "highest_NQR_line_MHz": 11.8}, "Zn": {"Vzz_1e21_V_per_m2": -0.56, "asymmetry": 0.0, "isotope": "67Zn", "quadrupole_coupling_size_MHz": 1.64, "highest_NQR_line_MHz": 0.491}, "Ga1": {"Vzz_1e21_V_per_m2": -0.83, "asymmetry": 0.0, "Vzz_axis": "along c (towards a neighbouring Zn)", "isotope": "69Ga", "quadrupole_coupling_size_MHz": 3.44, "highest_NQR_line_MHz": 1.72}, "Ga2": {"Vzz_1e21_V_per_m2": -6.36, "asymmetry": 0.07, "Vzz_axis": "along c", "isotope": "69Ga", "quadrupole_coupling_size_MHz": 26.3, "highest_NQR_line_MHz": 13.2}}}, "structure": {"cell": {"a": 4.494, "c": 10.939}, "sites": [["Ba", "2a", 0, 0, 0], ["Zn", "2a", 0, 0, 0.3791], ["Ga", "2a", 0, 0, 0.6198], ["Ga", "4b", 0, 0.5, 0.2537]], "relaxed_in": "r²SCAN", "starting_structure": "a guess, made by putting other elements into another crystal's structure, and relaxing or resizing it with learned potentials"}, "ground_state": {"method": "r²SCAN", "program": "dft", "energy_above_hull_meV_per_atom": 13, "magnetic_order": "none"}, "notes_on_the_results": {"notes": ["By Löwdin's projections, Ga1's p orbital along the axis of Vzz holds 0.84 electrons, and the two across it 0.71 each on average; Ga2's p orbital along the axis of Vzz holds 0.85 electrons, and the two across it 0.67 each on average. These counts move charge from anions to cations, so they compare only between sites with like neighbours, and to about 0.03 electron. In our tests an imbalance of under 0.2 electron followed the gradient poorly.", "At Ba and Zn, a coarser mesh of k-points may change the gradient by up to a quarter, or by 0.04 × 10²¹ V/m² where it is small."]}, "run_times": {"this_property": ["r²SCAN single point with electric field gradients, 2 runs (5 atoms): 23 s (1,600 k-points) and 44 s (3,888 k-points) on 4 vCPUs (AMD EPYC).", "r²SCAN single point (5 atoms, 864 k-points): 22 s on 4 vCPUs (AMD EPYC).", "Together these used 5.9 vCPU-minutes."]}}